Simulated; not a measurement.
{"formula": "Ba2Cu(AsO4)2", "space_group": "P-1", "property": "magnetic ordering temperature, exchange couplings and magnons", "method": {"name": "r²SCAN+U (U = 3 eV on Cu) fit to collinear orders' energies, with a classical Monte Carlo", "program": "The DFT code and UppASD 6.0.2", "known_error": "Our tests had too few crystals with such spins to give its error."}, "notes": ["These values belong to the calculated collinear order, which may well not be the real one, and another order would have others.", "The couplings are from the energies of collinear orders, with the relaxed crystal held. 14 runs were made, in cells of up to 26 atoms. The k-meshes have 24 to 36 points.", "The magnons are from linear spin-wave theory without anisotropy.", "Without a U, this fit gave KCuF₃ five times its measured temperature, so with spins on Cu its temperatures may be far too high.", "The Curie–Weiss temperature is much rougher than an ordering temperature, and can have the wrong sign where couplings compete.", "A coupling's neighbours are the number of such pairs that an atom of its first site has, on average.", "With the same couplings, quantum spins S would have mean-field and Curie–Weiss temperatures (S + 1)/S times as large as these classical ones.", "With a U the couplings and magnons may still be too strong. Classical spins order too low, which can hide that in the temperature.", "The remaining notes are on the crystal's structure and ground state.", "In our tests on ten oxides and oxychlorides of divalent Cu, the gap in r²SCAN with a U missed measured ones by 0.4 eV on average, and was from 1.0 too narrow to 0.4 too wide.", "r²SCAN+U can choose the wrong magnetic order, or give one to a crystal that really has none."], "caution": "Some of these results are doubtful; see the notes after them.", "values": {"neel_temperature_K": 1.1, "mean_field_temperature_K": 1.9, "curie_weiss_temperature_K": -1.7, "model_keeps_the_order": true, "magnon_bandwidth_meV": 1.0, "fastest_magnon_speed_km_per_s": 0.67, "slowest_magnon_speed_km_per_s": 0.3, "mean_spins_with_what_they_induce_μB": {"Cu": 1.0}, "chief_couplings": [{"pair": "Cu–Cu", "distance_Å": 4.97, "neighbours": 2, "spins": "opposed", "J_meV": -0.18}, {"pair": "Cu–Cu", "distance_Å": 5.54, "neighbours": 2, "spins": "parallel", "J_meV": 0.01}, {"pair": "Cu–Cu", "distance_Å": 6.96, "neighbours": 2, "spins": "opposed", "J_meV": -0.03}, {"pair": "Cu–Cu", "distance_Å": 7.53, "neighbours": 2, "spins": "opposed", "J_meV": -0.03}]}, "structure": {"cell": {"a": 4.968, "b": 5.537, "c": 7.527, "alpha": 77.66, "beta": 81.15, "gamma": 82.77}, "sites": [["Ba", "2i", 0.2036, 0.4874, 0.6986], ["Cu", "1a", 0, 0, 0], ["As", "2i", 0.3715, 0.0806, 0.2475], ["O", "2i", 0.2124, 0.2344, 0.0611], ["O", "2i", 0.2912, 0.2641, 0.4024], ["O", "2i", 0.2818, 0.9193, 0.8068], ["O", "2i", 0.2812, 0.7895, 0.3085]], "relaxed_in": "r²SCAN+U (U = 3 eV on Cu)", "starting_structure": "a calculated one from the Open Quantum Materials Database"}, "ground_state": {"method": "r²SCAN+U", "program": "dft", "energy_above_hull_meV_per_atom": 31, "magnetic_order": "antiferromagnetic", "kind_of_order_is_decided_in_this_method": false}, "notes_on_the_results": {"notes": ["They are fitted to E = −Σ J e·e over pairs of unit vectors, so a positive J favours parallel spins. There are 6 couplings, out to 8.4 Å, which take in those of longer bonds. Of the couplings, 2 are too small to tell from none, and taken as none. The fit has no separate term for one bond within that reach, at 7.89 Å, so its coupling is either missing or taken in by others. The fit misses the energies by 0.00 meV per spin, where those energies span 0.48 meV per spin.", "All of one atom's couplings add up to: Cu +0.50 meV. In such a sum each counts as positive where it favours this order. In the model, parallel spins lie 0.47 meV per spin above this order, with the structure held.", "In the model this order is stable against every small turn, so no spiral, canting or other order lies lower.", "The remaining notes are on the crystal's structure and ground state.", "The magnetic order is undecided, since the lowest states are too close to rank with confidence.", "The gap depends on the order: in r²SCAN+U and on the same k-points, another state, with a net moment of 1.0 μB per formula unit, has a gap that is 0.14 eV narrower."]}, "run_times": {"this_property": ["r²SCAN+U single point, 14 runs (26 atoms, spin-polarised): from 7 s (24 k-points) to 20 s (30 k-points) on 16 vCPUs, summing to 2.8 min.", "UppASD, classical Heisenberg Monte Carlo temperature scan with the model's ground state and spin waves (2 spins and 8 couplings per cell, supercells of some thousands of spins): 23 s on 16 vCPUs (AMD EPYC).", "Together these used 51 vCPU-minutes."]}}